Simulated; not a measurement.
{"formula": "YPO4", "space_group": "I4_1/amd", "property": "the gap and the moments in a hybrid functional", "method": {"name": "a hybrid functional, starting from the crystal as relaxed in r²SCAN", "program": "dft", "settings": {"hybrid": "r2SCANh"}, "run_in": "r²SCANh", "as_run": ["The DFT code calculated the crystal as relaxed in r²SCAN, with no atom moved, in r²SCANh, which has 10% exact exchange at every range, with the rest of exchange and correlation from r²SCAN."], "in_general": "Bands and any moments are made self-consistent in the hybrid from the ground state's magnetic order, with atoms held and without spin–orbit coupling. The less a crystal screens, the more exact exchange it needs. In our tests against 125 nonmagnetic solids' measured gaps, HSE06 was mostly nearer where PBE0 gave under 5 eV, which averaged 0.5 too wide. PBE0 was nearer above. Beyond 6.5 eV both fell short. The DFT code gives the levels and the moments, and our own scripts find the band edges among them."}, "notes": ["The DFT code calculated the crystal as relaxed in r²SCAN, with no atom moved, in r²SCANh, which has 10% exact exchange at every range, with the rest of exchange and correlation from r²SCAN."], "structure": {"origin_choice": 2, "cell": {"a": 6.904, "c": 6.026}, "sites": [["Y", "4a", 0, 0.75, 0.125], ["P", "4b", 0, 0.25, 0.375], ["O", "16h", 0, 0.0754, 0.2157]], "relaxed_in": "r²SCAN", "starting_structure": "a measured one from the Crystallography Open Database"}, "values": {"band_gap_by_r²SCANh_in_eV": 7.56}, "notes_on_the_results": {"notes": ["Band gap (r²SCANh): 7.56 eV, indirect, from Γ to a point near k = (0.36, 0.36, 0). The least direct gap is 7.77 eV, at a point near k = (0.19, 0.19, 0). r²SCAN's own gap is 6.59 eV, and its least direct gap is 6.79 eV. Here k is in the reciprocal axes of the conventional cell."]}, "run_times": {"this_calculation": ["r²SCANh single point with band energies (12 atoms, 32 k-points, bands at 3 k-points): 9 s on 16 vCPUs (Intel Xeon)."]}}